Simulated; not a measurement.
{"formula": "PbIBr", "space_group": "Pnma", "property": "point defect", "of": {"defect": "I vacancy"}, "method": {"name": "DD-RSH-CAM supercell at one k-point, with the atoms held where r²SCAN+rVV10 left them after a search in PBEsol, and corrected for its size", "program": "VASP 6.6.1, with our DFT code for the band gap and the permittivities, and pydefect 0.10.1 for the correction", "known_error": "Seven anion vacancies' levels were 0.2 eV from measured ones on average."}, "notes": ["Charges from +1 to −1 were calculated, in a supercell of 48 atoms whose images lie 12.4 Å apart. There, at one mean-value k-point, away from Γ, VASP relaxed six defect structures with PBEsol, and then, with r²SCAN+rVV10, the best at each charge that the defect held. A relaxation stops, often at its first step in the second functional, once it is predicted to gain under 4 meV more in the first or 8 meV in the second, and that gain is counted. One that runs out of steps may have up to 50 meV left. The size correction (after Kumagai and Oba) uses a static permittivity of 22 to 60 by axis.", "VASP then ran DD-RSH-CAM on four of the defect's structures and on the perfect cell, with the atoms held. Those are the states that were stable in r²SCAN or might become so, and the hybrid hasn't tested any other charge. The valence-band top is the perfect cell's highest level, moved by r²SCAN's step from its k-point to the true top, and the gap of 3.6 eV is DD-RSH-CAM's by our DFT code. These values leave out spin–orbit coupling, which narrows the ground state's gap by 0.75 eV. DD-RSH-CAM's share of exact exchange falls from 100% at short range to 16% at long range, which is the inverse of the crystal's electronic permittivity, and is half way between at 0.4 Å.", "The remaining notes are on the crystal's structure and ground state.", "Without spin–orbit coupling, the gap in r²SCAN+rVV10 of a halide of Tl or Pb is typically about 10% too narrow.", "With spin–orbit coupling a gap in r²SCAN+rVV10 is usually too narrow, so it needn't be nearer the real one than the gap without."], "caution": "Some of these results are doubtful; see the notes after them.", "structure": {"cell": {"a": 8.664, "b": 4.443, "c": 10.485}, "sites": [["Pb", "4c", 0.1639, 0.25, 0.1546], ["I", "4c", 0.0004, 0.25, 0.6708], ["Br", "4c", 0.3428, 0.25, 0.4464]], "relaxed_in": "r²SCAN+rVV10", "starting_structure": "a calculated one from the Materials Project"}, "values": {"host_band_gap_eV": 3.62, "stable_charges": [1, -1], "further_charges_may_be_stable": true, "transition_levels": [{"charges": "+1/-1", "above_valence_band_eV": 2.81, "below_conduction_band_eV": 0.81}]}, "ground_state": {"method": "r²SCAN+rVV10", "program": "our DFT code", "energy_above_hull_meV_per_atom": 0, "magnetic_order": "none"}, "notes_on_the_results": {"notes": ["As the Fermi level rises through the gap, the defect's charge goes from +1 to −1. (+1/−1) lies 2.81 eV above the valence-band top and 0.81 eV below the conduction-band bottom. It takes more than one electron at once (negative U), and there the charge 0 lies 0.17 eV higher.", "Counting from the valence-band top, the study from r²SCAN+rVV10's energies, in HSE06's gap of 3.3 eV, has (+1/0) at 2.40 eV; (0/−1) at 2.52 eV. That puts (+1/0) 0.86 eV and (0/−1) 0.74 eV below HSE06's conduction-band bottom. That study's energy at a charge of 0 isn't plain r²SCAN's, whose self-interaction tends to spread a carrier. The trapped electron's energy is taken from its orbital, as calculated in the same structure without that carrier.", "At a charge of +1, its 4 nearest Pb (at first 3.21 to 3.66 Å away) move by 0.1 to 0.3 Å outwards, and its 5 nearest Br (at first 3.79 to 3.91 Å away) move about 0.1 Å inwards. At a charge of −1, its 4 nearest Pb (at first 3.21 to 3.66 Å away) move by up to 0.1 Å outwards and 0.6 Å inwards, and its 5 nearest Br (at first 3.79 to 3.91 Å away) move about 0.1 Å inwards.", "With self-interaction taken out, the study in r²SCAN traps an electron 0.86 eV from the conduction-band bottom, at a charge of 0. Methods can differ by half an eV or more on such a carrier, even on one structure.", "The study in r²SCAN has these doubts, which the hybrid hasn't tested. With the Fermi level at the conduction-band bottom, Br on I's site and a distant vacancy of Br together cost 1.3 eV less, so there this vacancy may turn into such a pair."]}, "run_times": {"this_property": ["Our DFT code, r²SCAN DFPT permittivity and Born charges with their ground state (12 atoms, 40 k-points, further k-points of its own for the field's response): 29 s on 4 vCPUs (AMD EPYC 9R05).", "Our DFT code, RPA@r²SCAN dielectric matrix at one q-point with its ground state (12 atoms, 2 k-points, 1,684 empty bands, 150 eV screening cutoff): 35 s on 16 vCPUs (AMD EPYC).", "Our DFT code, DD-RSH-CAM single point (12 atoms, 45 k-points): 82 s on 16 vCPUs (AMD EPYC).", "Our DFT code, DD-RSH-CAM's screened stand-in single point with band energies (12 atoms, 45 k-points, bands at 8 k-points): 5.8 min on 16 vCPUs (Intel Xeon).", "Our DFT code, r²SCAN single point, 2 runs (12 atoms): 7 s (45 k-points) and 16 s (108 k-points) on 4 vCPUs (AMD EPYC).", "Our DFT code, r²SCAN single point with band energies, 3 runs (12 atoms): from 15 s (45 k-points, bands at 64 k-points) to 43 s (72 k-points, bands at 4 k-points) on 4 vCPUs, summing to 81 s.", "Our DFT code, r²SCAN single point with band energies (12 atoms, 45 k-points, bands at 27 k-points): 3 s on one H100 GPU.", "Our DFT code, HSE06 single point with band energies (12 atoms, 45 k-points, bands at 7 k-points): 3.0 min on 16 vCPUs (Intel Xeon).", "Our DFT code, r²SCAN DFPT Γ-point phonons, permittivity and Born charges with their ground state (12 atoms, 45 k-points, 84-point k-mesh for the density and further k-points of its own for the field's response): 6 s on one H100 GPU.", "Our DFT code, r²SCAN DFPT Γ-point phonons with their ground state (12 atoms, 96 k-points): 46 s on 16 vCPUs (AMD EPYC).", "pydefect, finite-size charge corrections, 12 runs: 2 to 4 s each on 4 vCPUs, summing to 34 s.", "Its runs, timed or not, include those on the perfect crystal, and the semilocal search for the defect's structures."]}}